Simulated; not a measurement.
{"fragment": "SiCl3OH", "formula": "SiHOCl3", "face": "tetragonal WSi₂(112)", "about": "Part of a network of reactions for the thermal atomic layer deposition of WSi2 on itself. The slab was cut from the crystal at rev-vdW-DF2's lattice (a = 3.226, c = 7.858 Å), and is 8.4 Å thick, with its lowest 57% of atoms held and Si outermost. In rev-vdW-DF2 it had the lowest surface energy of 19 endings of 9 low-index faces that aren't polar, each in its smallest cell, at chemical potentials midway between those of the film's equilibria with its two neighbouring solids. In rev-vdW-DF2's tests of this slab with Cl, CO and an adatom, a finer k-mesh than the energies' moved an energy of adsorption by up to 0.005 eV (0.3%), a wider cell (where the site was the same) by 0.04 eV (2.4%), and more held layers by 0.09 eV (5.5%), where the percentages are of those energies' mean size. Its outer atoms shift off their symmetric places, in patterns that lie within 0.02 eV a cell of one another. The film is taken to be this form of the crystal, though it may grow in another, or be amorphous.", "method": "Plane-wave PAW DFT. rev-vdW-DF2 made the structures and vibrations, from starts that learned potentials proposed, and r²SCAN+rVV10, optB88-vdW and RPBE are single points on those structures. optB88-vdW is close kin to rev-vdW-DF2, so their agreement shows little, and RPBE has no dispersion, so it binds large fragments too weakly. A star marks what is adsorbed. Each fragment is alone in its cell on a clean face, where a film that grows is crowded and rough. Energies are electronic, with no zero-point energy unless they say so. The slab is W24Si60, with its lowest 48 atoms held, in a cell of 1.24 nm² by 27.5 Å, with a dipole correction. Its k-mesh is 2×2 shifted for structures and 3×3 for energies, which are extrapolated from a Gaussian smearing of 0.2 eV. Each energy had a search for lower electronic states. rev-vdW-DF2's also tested for a magnet, and the other methods have spin only where it found one. Free molecules and solids were relaxed in rev-vdW-DF2 too, in cells and meshes of their own, and each method has one cutoff for them and the slab. Atoms count as bonded within 1.22 times the sum of their covalent radii plus 0.1 Å, and hollows of different stacking aren't told apart. Wavenumbers are with the slab held still, so by the reduced mass the stretch of a bond to one of its atoms is too low, by up to about half where that atom is much the lighter.", "search": "The learned potential PET-MAD relaxed 112 starts, which were made by bringing the free molecule down onto the face, so a form that lies behind a barrier isn't among them. It then tried 96 changes to the lowest. Another learned potential relaxed 144 more starts. DFT relaxed 5 of the proposed structures.", "known_errors": ["Against 9 binding energies of H, O and small molecules on Ru, Rh and Ir, derived from measurements, the mean absolute error was 0.33 eV (29% of the mean size) in rev-vdW-DF2, 0.49 (43%) in r²SCAN+rVV10, 0.33 (29%) in optB88-vdW and 0.29 (25%) in RPBE. In rev-vdW-DF2, all of them were too strong. RPBE's error is mostly that of NH₃ and two alkanes, which it binds too weakly or not at all. In rev-vdW-DF2, 7 differences between them of over 0.2 eV (0.61 on average) were 25% off, and 100% had the right sign. So rev-vdW-DF2 missed our pass mark (0.2 eV and 25%, with differences under 50% off and 85% right in sign). Trends between faces are barely tested. No measured case had a halogen, a precursor or a large ligand, or was on Mo or a compound.", "A random 75 early fragments were searched again, about three times as hard and from another seed. In rev-vdW-DF2 that found a state over 0.1 eV lower (3% of a mean formation energy) in 6 of them, by at most 0.8 eV. The larger ones among them had had about 50 to 65 starts on PET-MAD, where later ones have 112."], "adsorption_energy_eV": {"reaction": "SiCl3OH(g) → SiCl3OH*", "rev-vdW-DF2": -0.54, "r²SCAN+rVV10": -0.59, "optB88-vdW": -0.63, "RPBE": 0.12, "range": "0.75 eV, 160% of their mean size (0.09 eV without RPBE)", "signs": "differ, but only by RPBE's"}, "formation_energy_eV": {"reaction": "H2O(g) + SiH4(g) + 3 HCl(g) → SiCl3OH* + 4 H2(g)", "rev-vdW-DF2": -3.82, "r²SCAN+rVV10": -4.08, "optB88-vdW": -4.02, "RPBE": -2.71, "range": "1.37 eV, 37% of their mean size (0.26 eV without RPBE)", "signs": "agree"}, "desorption": {"about": "Whole, by detailed balance with an ideal gas, assuming that every collision sticks with no barrier, on 15 sites a nm². It may react sooner. The adsorbate's atoms vibrate harmonically on a rigid slab, with imaginary modes and those under 50 cm⁻¹ raised to that, which understates the entropy of what is loosely bound.", "°C": [200, 300, 400], "rev-vdW-DF2_zero_point_change_on_adsorbing_eV": 0.01, "free_energy_of_adsorption_at_10_Pa_eV": {"rev-vdW-DF2": [0.74, 1.0, 1.25], "r²SCAN+rVV10": [0.69, 0.94, 1.19], "optB88-vdW": [0.66, 0.91, 1.16]}, "log10_rate_constant_per_s": {"rev-vdW-DF2": [11.7, 12.6, 13.1], "r²SCAN+rVV10": [11.1, 12.1, 12.7], "optB88-vdW": [10.8, 11.8, 12.4], "range": [0.9, 0.8, 0.7]}, "unbound_at_this_structure_or_too_weakly_bound_for_a_rate_in": ["RPBE"]}, "in_rev-vdW-DF2": {"bonded": "no bond to the slab", "bonds_to_the_slab_Å": "none, and the nearest contact is 2.93 Å", "own_bonds_Å": {"O1–H2": 0.98, "O1–Si3": 1.62, "Si3–Cl4": 2.05, "Si3–Cl5": 2.03, "Si3–Cl6": 2.06}, "bader_charge_e": -0.08, "bader_charges_e": {"O1": -1.4, "H2": 0.56, "Si3": 2.97, "Cl4": -0.75, "Cl5": -0.72, "Cl6": -0.74}, "work_function_eV": {"clean": 4.63, "with_it": 4.87}, "largest_move_of_a_slab_atom_Å": 0.1, "wavenumbers_cm-1": "12 16 20 37 40 54 154 161 222 262 264 406 431 552 591 833 939 3418", "poses_and_their_eV_above_it_on_the_structures_mesh": [["no bond to the slab", 0.0], ["no bond to the slab", 0.02]], "structure_Å": "O1 0.00 0.00 2.70; H2 -0.09 -0.06 1.72; Si3 0.16 -1.41 3.49; Cl4 1.77 -2.49 2.83; Cl5 0.37 -0.97 5.46; Cl6 -1.50 -2.60 3.23"}, "run_times": ["a search for a fragment's poses with the learned potential PET-MAD (90 atoms): 833 s on 16 vCPUs (AMD EPYC).", "relaxations with a learned potential, and not DFT (90 atoms): 18 s on one shared H100.", "rev-vdW-DF2 relaxation of a slab, 6 runs (84 to 90 atoms): 26 to 302 s each on 16 vCPUs (AMD EPYC).", "rev-vdW-DF2 single point on a slab, with a search for lower electronic states, 3 runs (84 to 90 atoms): 15 to 403 s each on 16 vCPUs (AMD EPYC).", "r²SCAN+rVV10 single point on a slab, with a search for lower electronic states, 2 runs (84 to 90 atoms): 90 to 185 s each on 16 vCPUs (AMD EPYC).", "optB88-vdW single point on a slab, with a search for lower electronic states, 2 runs (84 to 90 atoms): 30 to 69 s each on 16 vCPUs (AMD EPYC).", "RPBE single point on a slab, with a search for lower electronic states, 2 runs (84 to 90 atoms): 39 to 41 s each on 16 vCPUs (AMD EPYC, Intel Xeon).", "rev-vdW-DF2 force constants of an adsorbate by finite differences in the DFT code (90 atoms): 715 s on 16 vCPUs (Intel Xeon)."]}